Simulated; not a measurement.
{"formula": "LiBeP", "space_group": "P4/nmm", "property": "point defect", "of": {"defect": "interstitial Li"}, "method": {"name": "DD-RSH-CAM supercell at one k-point, with the atoms held where r²SCAN left them after a search in PBEsol, and corrected for its size", "program": "VASP 6.6.1, with our DFT code for the band gap and the permittivities, and pydefect 0.10.1 for the correction"}, "notes": ["Charges from +1 to −1 were calculated, in a supercell of 60 atoms whose images lie 10.1 Å apart. There, at one mean-value k-point, away from Γ, VASP relaxed six defect structures with PBEsol, and then, with r²SCAN, the best at each charge that the defect held. A relaxation stops, often at its first step in the second functional, once it is predicted to gain under 4 meV more in the first or 8 meV in the second, and that gain is counted. One that runs out of steps may have up to 50 meV left. The size correction (after Kumagai and Oba) uses a static permittivity of 10.9 to 16.4 by axis.", "Only its likeliest places were calculated, so a lower one may have been missed. Only the nearest neighbours are listed, so longer bonds may be left out.", "A shallow level's depth isn't the hybrid's own, since the model takes its mass and permittivity from the study in r²SCAN.", "The remaining notes are on the crystal's structure and ground state.", "The gap in r²SCAN is typically 20 to 30% too narrow, by our tests."], "caution": "Some of these results are doubtful; see the notes after them.", "values": {"host_band_gap_eV": 1.93, "stable_charges": [1, 0], "transition_levels": [{"charges": "+1/0", "above_valence_band_eV": 1.9, "below_conduction_band_eV": 0.02, "kind": "shallow donor"}]}, "structure": {"origin_choice": 2, "cell": {"a": 3.608, "c": 6.003}, "sites": [["Li", "2c", 0.25, 0.25, 0.3535], ["Be", "2a", 0.75, 0.25, 0], ["P", "2c", 0.25, 0.25, 0.783]], "relaxed_in": "r²SCAN", "starting_structure": "a measured one from the Crystallography Open Database"}, "ground_state": {"method": "r²SCAN", "program": "our DFT code", "energy_above_hull_meV_per_atom": 0, "magnetic_order": "none"}, "notes_on_the_results": {"notes": ["VASP then ran DD-RSH-CAM on two of the defect's structures and on the perfect cell, with the atoms held. Those are the states that were stable in r²SCAN or might become so, and the hybrid hasn't tested any other charge. The valence-band top is the perfect cell's highest level, moved by r²SCAN's step from its k-point to the true top, and the gap of 1.9 eV is DD-RSH-CAM's by our DFT code. DD-RSH-CAM's share of exact exchange falls from 100% at short range to 13% at long range, which is the inverse of the crystal's electronic permittivity, and is half way between at 0.4 Å.", "As the Fermi level rises through the gap, the defect's charge goes from +1 to 0. (+1/0) is shallow: no deeper state of its electron was found, and a hydrogen-like model with a calculated band mass of 0.33 free-electron masses binds it by roughly 0.022 eV. No negative state was found to be stable in the gap.", "Counting from the valence-band top, the study from r²SCAN's energies, in HSE06's gap of 1.8 eV, has (+1/0) shallow, about 0.022 eV from the conduction-band bottom by a hydrogen-like model.", "At a charge of +1, it has 4 Li at 2.37 Å and 4 P at 2.45 Å.", "In DD-RSH-CAM some of the charge is in a band at a charge of 0, so that state is left out.", "These further numbers aren't settled. A state at a charge of 0 isn't counted, since some of the charge is in a band. If it is counted, then by DD-RSH-CAM's own states, at +1 and 0, (+1/0) lies 0.14 eV inside the conduction band. The energy of so spread an electron depends on the cell. At its one k-point, the perfect crystal's lowest empty level lies 0.63 eV above the conduction-band bottom, and the electron gains up to 0.27 eV by exchange with itself."], "on_the_method": {"known_error": "This sort of defect wasn't checked systematically, but donors' levels deeper than 0.1 eV were 0.4 eV from measured ones on average, and anion vacancies' 0.2 eV."}}, "run_times": {"this_property": ["Our DFT code, r²SCAN DFPT permittivity and Born charges with their ground state (6 atoms, 192 k-points, 1,152-point k-mesh for the density and further k-points of its own for the field's response): 75 s on 4 vCPUs (AMD EPYC 7R43).", "Our DFT code, RPA@r²SCAN dielectric matrix at one q-point with its ground state (6 atoms, 8 k-points, 702 empty bands, 150 eV screening cutoff): 10 s on 4 vCPUs (Intel Xeon).", "Our DFT code, DD-RSH-CAM single point (6 atoms, 128 k-points): 13 s on 16 vCPUs (Intel Xeon).", "Our DFT code, DD-RSH-CAM's screened stand-in single point with band energies (6 atoms, 128 k-points, bands at 3 k-points): 25 s on 16 vCPUs (Intel Xeon).", "Our DFT code, r²SCAN single point (6 atoms, 128 k-points): 7 s on 4 vCPUs (Intel Xeon Platinum 8259CL).", "Our DFT code, HSE06 single point with band energies (6 atoms, 128 k-points, bands at 3 k-points): 17 s on 16 vCPUs (AMD EPYC).", "Our DFT code, r²SCAN single point with band energies (6 atoms, 216 k-points, bands at 4 k-points): 5 s on 4 vCPUs (AMD EPYC).", "Our DFT code, r²SCAN DFPT Γ-point phonons, permittivity and Born charges with their ground state (6 atoms, 192 k-points, 600-point k-mesh for the density and further k-points of its own for the field's response): 35 s on 4 vCPUs (AMD EPYC).", "pydefect, finite-size charge corrections, 7 runs: 2 to 3 s each on 4 vCPUs, summing to 15 s.", "Its runs, timed or not, include those on the perfect crystal, and the semilocal search for the defect's structures."]}}